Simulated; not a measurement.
{"formula": "Mg4Cu2In3", "space_group": "C2/m", "property": "relaxed structure and formation energy", "method": {"name": "r²SCAN", "program": "dft", "known_error": "On alloys and other crystals with few anions or none in our tests, it missed measured formation enthalpies by 0.05 eV per atom and volumes by 1.5% on average. Its competing phases and elements may have used any of our builds. Put on one zero, their energies agreed within 0.13 meV per atom in nine of ten, but about one magnetic run in fifty ended in another state."}, "notes": ["A learned potential took the relaxation's first steps, and DFT finished it. No distortion of lower symmetry was looked for, except any that an order of spins or orbitals brings, so the crystal may be unstable against one.", "The hull is built from a list of measured and predicted phases of these elements, in the same method. Most of those were relaxed by a learned potential and then loosely by DFT, which in a few left the potential's cell as it was.", "In our tests the cohesive energies of 22 transition metals missed by 0.4 eV per atom on average, and a compound carries its elements' errors in proportion.", "The states at the Fermi level are averaged over about 0.1 eV.", "A label such as Mg1 counts that element's sites, in the structure's order.", "The formation energy is relative to hcp Mg, fcc Cu and tetragonal In.", "Our list of phases has no other structure of this formula, so none was compared."], "structure": {"cell": {"a": 14.016, "b": 4.438, "c": 5.806, "beta": 93.43}, "sites": [["Mg", "4i", 0.2131, 0, 0.1539], ["Mg", "4i", 0.4143, 0, 0.65], ["Cu", "4i", 0.4062, 0, 0.1269], ["In", "2a", 0, 0, 0], ["In", "4i", 0.1563, 0, 0.6477]], "relaxed_in": "r²SCAN", "before_relaxation": {"source": "a calculated one from the Alexandria database", "space_group": "C2/m", "cell": {"a": 14.288, "b": 4.444, "c": 5.884, "beta": 94.09}, "sites": [["Mg", "4i", 0.21, 0, 0.149], ["Mg", "4i", 0.4189, 0, 0.6552], ["Cu", "4i", 0.4003, 0, 0.1249], ["In", "2a", 0, 0, 0], ["In", "4i", 0.1576, 0, 0.6424]]}}, "values": {"formation_energy_eV_per_atom": -0.081, "energy_above_hull_meV_per_atom": 52, "cohesive_energy_eV_per_atom": 2.51, "band_gap_eV": 0.0, "states_at_fermi_level_per_eV_per_atom": 0.3, "unenhanced_sommerfeld_coefficient_mJ_per_K2_per_mol_of_atoms": 0.7, "density_g_per_cm3": 5.24, "volume_Å3_per_atom": 20.03, "magnetic_order": "none", "dimensions_of_bonding": 3, "is_polar": false, "nearest_neighbours_Å": {"Cu–In": 2.7, "Mg–Cu": 2.72}, "neighbours": {"Mg1": "3 Cu (1 at 2.72 and 2 at 3.17 Å), 5 In at 3.00 to 3.07 Å and 4 Mg (2 at 3.07 and 2 at 3.11 Å) [distorted cuboctahedron]", "Mg2": "3 Cu (1 at 2.76, 1 at 2.78 and 1 at 3.03 Å), 4 In (2 at 2.95 and 2 at 3.19 Å) and 3 Mg (1 at 3.05 and 2 at 3.11 Å)", "Cu": "4 In (2 at 2.70 and 2 at 2.75 Å), 6 Mg at 2.72 to 3.17 Å and 1 Cu at 3.09 Å", "In1": "4 Cu at 2.70 Å, 6 Mg (2 at 3.07 and 4 at 3.19 Å) and 2 In at 3.09 Å", "In2": "2 Cu at 2.75 Å, 6 Mg at 2.95 to 3.06 Å and 1 In at 3.09 Å"}, "lowest_mixture_of_other_formulas": [{"formula": "MgIn", "space_group": "P4/mmm", "share_of_atoms": 0.444, "formation_energy_eV_per_atom": -0.136, "structure_is_from": "the Materials Project"}, {"formula": "Mg2Cu3In", "space_group": "P6_3/mmc", "share_of_atoms": 0.444, "formation_energy_eV_per_atom": -0.133, "structure_is_by_analogy": true}, {"formula": "Mg2In", "space_group": "P-62m", "share_of_atoms": 0.111, "formation_energy_eV_per_atom": -0.13, "structure_is_from": "the Materials Project"}], "energy_above_that_mixture_meV_per_atom": 52}, "notes_on_the_results": {"notes": ["No moments survive from a start with parallel spins."]}, "run_times": {"relaxation_and_ground_state": ["The learned potential PET-MAD, first guess at the structure, which DFT may not use (9 atoms): 11 s on 4 vCPUs (AMD EPYC).", "r²SCAN single point, 2 runs (9 atoms): 9 s (192 k-points, light settings) and 16 s (50 k-points, spin-polarised) on 4 vCPUs (AMD EPYC).", "r²SCAN single point, 2 runs (9 atoms): 8 s (192 k-points, spin-polarised, light settings) and 10 s (540 k-points) on 16 vCPUs (AMD EPYC).", "r²SCAN relaxation, 2 runs (9 atoms): 15 s (240 k-points, 7 steps) and 19 s (540 k-points, 5 steps) on 16 vCPUs (AMD EPYC).", "r²SCAN single point with band energies (9 atoms, 240 k-points, bands at 356 k-points): 17 s on 16 vCPUs (AMD EPYC).", "Together these used 21 vCPU-minutes."]}}